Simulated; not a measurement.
{"formula": "K3InF6", "space_group": "Pn-3", "property": "spin–orbit splittings at the band edges", "method": {"name": "r²SCAN with spin–orbit coupling", "program": "dft", "known_error": "In our tests on 11 semiconductors with no atom heavier than tellurium, r²SCAN's split-off energies were typically 5% under the measured ones (in Carrier and Wei, arXiv:cond-mat/0403409), while its gaps are usually too narrow, and its spin splittings have had only one test against measurement (Sakano et al., arXiv:1205.3005)."}, "notes": ["The bands, and so the gap, were made self-consistent with spin–orbit coupling, with no atom moved.", "The crystal has an inversion, which with time reversal keeps every level twofold, so no band's spins are split.", "The remaining notes are on the crystal's structure and ground state.", "The gap of a halide in r²SCAN is typically 25 to 35% too narrow, by our tests."], "values": {"r²SCAN_gap_without_the_coupling_eV": 6.31, "r²SCAN_gap_with_the_coupling_eV": 6.3, "valence_top_at": "R", "conduction_bottom_at": "Γ", "valence_spin_splitting_meV": 0, "valence_spin_splitting_coefficient_α_eV_Å": 0, "conduction_spin_splitting_meV": 0, "conduction_spin_splitting_coefficient_α_eV_Å": 0}, "structure": {"origin_choice": 2, "cell": {"a": 8.966}, "sites": [["K", "2a", 0.25, 0.25, 0.25], ["K", "4b", 0, 0, 0], ["K", "6d", 0.25, 0.75, 0.75], ["In", "4c", 0.5, 0.5, 0.5], ["F", "24h", 0.0389, 0.5499, 0.7769]], "relaxed_in": "r²SCAN", "starting_structure": "a calculated one from the Materials Project"}, "ground_state": {"method": "r²SCAN", "program": "dft", "energy_above_hull_meV_per_atom": 19, "magnetic_order": "none"}, "notes_on_the_results": {"notes": ["Without the coupling, the valence edge at R is a threefold level. With it, the second pair of levels there lies under 1 meV lower than the first, and the third 17 meV lower. The closest fit to one threefold level has a split-off energy of 17 meV. That doesn't count as a value, since without the coupling another level lies only 11 meV beyond it, and may be among those pairs.", "Without the coupling, the conduction edge isn't a threefold level that lies clear of the other bands, so it gets no split-off energy.", "The remaining notes are on the crystal's structure and ground state.", "The crystal's relaxation began in space group Fd-3 with 80 atoms in the primitive cell, and ended within 0.03 Å of the higher symmetry of space group Pn-3.", "The crystal lies 19 meV per atom above another structure of this formula, one from OQMD in space group P2_1/c."]}, "run_times": {"this_property": ["r²SCAN+SOC single point with band energies (40 atoms, 3×3×3 k-mesh, with a search for the band edges over many further k-points): 18 s on 16 vCPUs (AMD EPYC)."]}}